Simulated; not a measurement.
{"formula": "AgZnF6", "space_group": "R-3", "property": "a calculation that gave no result", "of": {"calculation": "the phonons' Boltzmann equation", "settings": {"functional": "r2SCAN", "temperature": 300, "grain": 100}}, "method": {"name": "the phonons' Boltzmann equation, for the crystal as relaxed in r²SCAN", "program": "dft"}, "notes": ["The remaining notes are on the crystal's structure and ground state.", "r²SCAN can choose the wrong magnetic order, or give one to a crystal that really has none."], "caution": "The crystal's structure or ground state is in some doubt; see the notes after the results.", "structure": {"cell": {"a": 5.055, "c": 13.852}, "sites": [["Ag", "3a", 0, 0, 0], ["Zn", "3b", 0, 0, 0.5], ["F", "18f", 0, 0.3606, 0.2494]], "relaxed_in": "r²SCAN", "starting_structure": "a calculated one from the Alexandria database"}, "ground_state": {"method": "r²SCAN", "program": "dft", "energy_above_hull_meV_per_atom": 2, "magnetic_order": "antiferromagnetic"}, "notes_on_the_results": {"notes": ["The conductivity isn't settled, since in 12 of the 42 pairs of displaced supercells the electrons settled with other magnetic moments than the crystal's at rest.", "The remaining notes are on the crystal's structure and ground state.", "In its magnetic order, a distortion strains the crystal by up to 2.1% and shifts atoms by up to 0.07 Å, which is averaged out in the structure that is given.", "Without a U, the gap in r²SCAN of a compound with moments on an open d shell can be several times too narrow."]}, "run_times": {"this_calculation": ["Drawing of randomly displaced supercells: 2 s on 4 vCPUs (AMD EPYC).", "r²SCAN single point, 88 runs (spin-polarised): from 26 s (48 atoms, 36 k-points) to 3.3 min (80 atoms, 30 k-points) on 16 vCPUs, summing to 2.2 h.", "Together these used 35 vCPU-hours."]}}